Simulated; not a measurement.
{"property": "core-level binding energies and their shifts (XPS)", "surface": "amorphous SiO₂ with 4.1 Si–CH₃ per nm²", "species": "AcOH (acetic acid), after a reaction on the surface. It has become C3H7O2 (with CH3 from the slab, bonded to the surface's Si). Within the slab 1 Si–C bond opened.", "structure_from": "r²SCAN+rVV10 in our DFT code relaxed it, after a search with a learned potential. That search was for the whole adsorbate and met this product on the way, so other products may lie lower, and the barrier to it wasn't calculated. In that functional it lies at -1.11 eV from the clean slab and the free adsorbate.", "series": ["Core levels of the products of the adsorption of the carboxylic acids, RCOOH, on amorphous SiO₂ with 4.1 Si–CH₃ per nm², changing the group R", "Core levels of the products of the adsorption of AcOH on the metals, nitrides and oxides that meet in selective deposition, changing the surface", "Core levels of the products of the adsorption of AcOH on amorphous SiO₂, changing how the surface is ended"], "slab": "The slab was cut from a glass that the learned potential PET-MAD-S 1.6 quenched from the melt, and that r²SCAN+rVV10 relaxed to zero stress. Its lower part is held, and the cut bonds there are capped with H or OH. That potential chose which silanols to condense, and annealed the top, and r²SCAN+rVV10 then chose among several forms. CH₃ took the place of every silanol's OH, and one Si bears two. This is one patch of 1.5 nm² of one glass, whose sites differ from each other and from other patches'. It has strained small rings, and hollows about 5 Å deep. Its CH₃ are crowded, so taking one off can also release strain.", "definition": "A binding energy is the energy that takes one electron out of that atom's core shell, with the other electrons relaxed and the nuclei held, as in the main line of an X-ray photoelectron spectrum (XPS). It counts from the clean face's vacuum level, with the substrate's own lines held where they are on the clean face, as spectra are aligned in practice. A measured spectrum counts from the sample's Fermi level, and so lies several eV lower, so it's the distances between the lines here, the substrate's included, that compare with one. A shift is this line less the other, so that a positive one is a higher binding energy. Its initial-state part is the change in the depth of the shell's Kohn–Sham level without a hole, and its final-state part is the rest, which is negative where the hole is better screened. Satellites, multiplets and vibrations are left out.", "method": "Plane-wave PAW DFT in VASP 6.6.1, in r²SCAN, HSE06 and PBEsol, all on that one structure, with a cutoff of 450 eV, real-space projectors, Gaussian smearing of 0.05 eV, the Γ point, and the Coulomb kernel cut off across the vacuum. The PAW files are O, Si_GW, H and C. Each energy is the difference of two self-consistent total energies, with and without the hole (ΔSCF). The hole is spherical and has no spin, and the rest of the core is frozen. The runs have no spin. The electron leaves the slab. Our own classical correction turns the thin slab, with a hole in every cell, into a thick solid with one hole. It treats the hole as a charge in a layered dielectric (after Komsa and Pasquarello, Phys. Rev. Lett. 110, 095505, 2013), whose permittivity is the slab's own answer to a field in r²SCAN. With a hole the bands' fillings are held, with few or no empty bands, so VASP's warnings of too few bands and of their order are expected. The energy is minimised until a step gains under 3 meV, or for at most 16 steps (twice, if those still gain over 30), in PBEsol from the ground state's orbitals, and then in each other functional from the last one's. That aims at the state which grows out of the ground state, though where the hole pulls an empty level down, electrons can drift into it. Charges are Bader's, from critic2, and count the hole's own. They're only a rough guide to a shift, since a hole makes its atom's basin swell, and the border between two atoms of one element moves easily. So a species' gain of Bader electrons overstates what the hole draws from the slab, most of all where its atom is bonded to the surface. A bond here is a distance within about 0.4 Å of the sum of two covalent radii.", "scale": "The calculation gives only differences, so each functional is made to match one measured line of each element, which no shift depends on: O 1s at 539.9 eV in H2O gas (as given by Ozaki et al., 2016); C 1s at 290.84 eV in CH4 gas (as given by Wang and Chong, 2025); Si 2p3/2 at 107.1 eV in SiH4 gas (our estimate from the 107.3 eV that Ozaki et al., 2016 give for Si 2p, which we take for the doublet's centre).", "known_errors": "Our lab check was on OH, water and small molecules on oxides, half of them on TiO₂. r²SCAN missed 14 measured shifts between two lines of one element in one sample by 0.30 eV on average, or 11% of their mean size (HSE06 by 0.31 eV and PBEsol by 0.29 eV), and by 1.1 at most, and had the right sign in 14 of the 14 of 0.2 eV or more. It missed 4 distances between lines of unlike elements by 0.34 eV on average, or 0.16% (HSE06 by 0.26 eV and PBEsol by 0.53 eV), and by 0.5 at most. That met our own marks. It had no case like this one, with such a species on this sort of substrate, so these values' errors may be larger. On the molecules by which we chose the PAW files, r²SCAN's shifts differed on average from those of all-electron PySCF, whose whole core relaxes, by 0.03 eV for O (2%; 8 molecules; 0.05 eV in the final-state part alone), 0.05 eV for C (1%; 10 molecules; 0.03 eV in the final-state part alone) and 0.18 eV for Si (7%; 6 molecules; 0.11 eV in the final-state part alone). In tests on a few insulators and semiconductors, a line moved by 0.03 eV on average and 0.16 at most with the holes twice as far apart, at the same coverage (21 holes, in PBEsol); by 0.03 eV on average and 0.10 at most with a thicker slab (9 holes, in PBEsol); by 0.01 eV on average and 0.08 at most with a finer k-mesh (15 holes, in PBEsol); by 0.03 eV on average and 0.13 at most with a cutoff of 600 eV and exact projectors (9 holes, in r²SCAN). Between our thin slabs of one compound, the distance of the substrate's own lines from each other varies by up to about 0.4 eV (0.7 in SrTiO₃). No shift of a surface species from a free molecule was checked against measurements, and such a one also has the error of the face's vacuum level. The lines are for this coverage, and include the field of the species in the other cells. In three PBEsol tests outside metals, a quarter of the coverage moved a line by 0.14 to 0.37 eV, or 14 to 27% of the species' change to the vacuum level. A line also depends on its structure: bonds 0.02 Å shorter moved one molecule's Hf 4f by 0.22 eV.", "substrate": {"about": "Its own lines are of a hole on one atom near the clean slab's middle, which is only 5 Å under its outermost atoms, moved by their initial-state shifts to the mean of that element's atoms there.", "binding_energy_eV": {"Si 2p3/2": {"r²SCAN": 108.09, "HSE06": 108.1, "PBEsol": 107.83}, "O 1s": {"r²SCAN": 537.34, "HSE06": 537.28, "PBEsol": 537.31}}, "standard_deviation_of_those_atoms'_levels_in_r²SCAN_eV": {"Si": 0.22, "O": 0.18}, "electronic_permittivity_in_the_slab's_middle_in_r²SCAN": 2.3, "change_of_the_vacuum_level_from_the_clean_face's_in_r²SCAN_eV": 0.23}, "lines": [{"line": "O 1s", "atom": "O1", "which_is": "O in C2H4O2, bonded to C, and to Si of the surface", "atoms_like_it_with_itself": 1, "bond_lengths_ang": {"surface Si": [1.62]}, "height_over_the_clean_face's_outermost_heavy_atom_ang": -0.8, "binding_energy_eV": {"r²SCAN": 536.73, "HSE06": 536.71, "PBEsol": 536.79}, "shifts": [{"from": "the substrate's own line", "eV": {"r²SCAN": -0.6, "HSE06": -0.57, "PBEsol": -0.52}, "initial-state_part_in_r²SCAN_eV": -0.49, "final-state_part_in_r²SCAN_eV": -0.11}, {"from": "free AcOH's O bonded to C", "eV": {"HSE06": -1.49, "PBEsol": -1.47}, "initial-state_part_in_r²SCAN_eV": -0.09, "final-state_part_in_r²SCAN_eV": -1.36}], "in_r²SCAN": {"bader_charge_without_and_with_the_hole_e": [-1.4, -0.79], "species'_gain_of_bader_electrons_with_the_hole": 0.36, "correction_for_the_hole's_images_already_included_eV": 2.24}}, {"line": "C 1s", "atom": "C2", "which_is": "C in C2H4O2, bonded to 2 O and C, and to C of the surface", "atoms_like_it_with_itself": 1, "bond_lengths_ang": {"O": [1.4], "C": [1.51], "surface C": [1.52]}, "height_over_the_clean_face's_outermost_heavy_atom_ang": -0.8, "binding_energy_eV": {"r²SCAN": 292.82, "HSE06": 292.93, "PBEsol": 292.79}, "shifts": [{"from": "free AcOH's C bonded to 2 O and C", "eV": {"r²SCAN": -2.44, "HSE06": -2.55, "PBEsol": -2.38}, "initial-state_part_in_r²SCAN_eV": -0.82, "final-state_part_in_r²SCAN_eV": -1.62}], "in_r²SCAN": {"bader_charge_without_and_with_the_hole_e": [1.03, -0.06], "species'_gain_of_bader_electrons_with_the_hole": 0.65, "correction_for_the_hole's_images_already_included_eV": 2.27}}, {"line": "O 1s", "atom": "O3", "which_is": "O in C2H4O2, bonded to H and C", "atoms_like_it_with_itself": 1, "bond_lengths_ang": {"H": [0.97], "C": [1.4]}, "hydrogen_bonds": ["donated to O, 1.90 Å from the H"], "height_over_the_clean_face's_outermost_heavy_atom_ang": -1.2, "binding_energy_eV": {"r²SCAN": 537.21, "HSE06": 537.19, "PBEsol": 537.19}, "shifts": [{"from": "the substrate's own line", "eV": {"r²SCAN": -0.13, "HSE06": -0.09, "PBEsol": -0.12}, "initial-state_part_in_r²SCAN_eV": -0.43, "final-state_part_in_r²SCAN_eV": 0.3}, {"from": "free AcOH's O bonded to H and C", "eV": {"r²SCAN": -2.93, "HSE06": -2.95, "PBEsol": -2.95}, "initial-state_part_in_r²SCAN_eV": -1.65, "final-state_part_in_r²SCAN_eV": -1.28}], "in_r²SCAN": {"bader_charge_without_and_with_the_hole_e": [-1.22, -0.77], "species'_gain_of_bader_electrons_with_the_hole": 0.28, "correction_for_the_hole's_images_already_included_eV": 2.23}}, {"line": "C 1s", "atom": "C4", "which_is": "C in C2H4O2, bonded to 3 H and C", "atoms_like_it_with_itself": 1, "bond_lengths_ang": {"H": [1.09, 1.09, 1.09], "C": [1.51]}, "height_over_the_clean_face's_outermost_heavy_atom_ang": 0.7, "binding_energy_eV": {"r²SCAN": 289.59, "HSE06": 289.6, "PBEsol": 289.57}, "shifts": [{"from": "free AcOH's C bonded to 3 H and C", "eV": {"r²SCAN": -1.99, "HSE06": -2.01, "PBEsol": -1.99}, "initial-state_part_in_r²SCAN_eV": -1.04, "final-state_part_in_r²SCAN_eV": -0.95}], "in_r²SCAN": {"bader_charge_without_and_with_the_hole_e": [-0.01, -1.1], "species'_gain_of_bader_electrons_with_the_hole": 0.25, "correction_for_the_hole's_images_already_included_eV": 2.41}}, {"line": "Si 2p3/2", "atom": "Si5", "which_is": "surface Si bonded to 2 O and C, and to O of the species", "atoms_like_it_with_itself": 1, "bond_lengths_ang": {"O": [1.64, 1.64], "C": [1.84], "species O": [1.62]}, "height_over_the_clean_face's_outermost_heavy_atom_ang": -1.8, "binding_energy_eV": {"r²SCAN": 107.07, "HSE06": 107.1, "PBEsol": 106.89}, "shifts": [{"from": "the substrate's own line", "eV": {"r²SCAN": -1.02, "HSE06": -1.01, "PBEsol": -0.94}, "initial-state_part_in_r²SCAN_eV": -0.9, "final-state_part_in_r²SCAN_eV": -0.12}], "in_r²SCAN": {"bader_charge_without_and_with_the_hole_e": [3.12, 3.02], "correction_for_the_hole's_images_already_included_eV": 2.19}}, {"line": "C 1s", "atom": "C6", "which_is": "surface C bonded to 3 H, and to C of the species", "atoms_like_it_with_itself": 1, "bond_lengths_ang": {"H": [1.09, 1.09, 1.09], "species C": [1.52]}, "height_over_the_clean_face's_outermost_heavy_atom_ang": -1.7, "binding_energy_eV": {"r²SCAN": 289.36, "HSE06": 289.37, "PBEsol": 289.31}, "in_r²SCAN": {"bader_charge_without_and_with_the_hole_e": [-0.03, -1.12], "correction_for_the_hole's_images_already_included_eV": 2.21}}], "agreement_of_the_functionals": {"shifts_whose_sign_they_agree_on": 6, "shifts_whose_sign_they_disagree_on": 0, "other_shifts_within_0.1_eV_of_zero_in_one_or_more": 1, "their_mean_span": "0.07 eV, or 4% of the shifts' mean size"}, "clean_face's_top_atoms'_binding_energies_in_r²SCAN_eV": ["C bonded to 3 H and Si, 0.7 Å deep: 289.31", "Si bonded to 3 O and C, 1.6 Å deep: 107.43", "O bonded to 2 Si, 1.6 Å deep: 537.11", "Si bonded to 2 O and 2 C, 1.8 Å deep: 106.66", "Si bonded to 4 O, 2.1 Å deep: 108.08"], "structure": {"about": "In Å, with z along the outward normal. The atoms with lines are numbered, and the rest of the species and the slab's nearest atoms follow.", "cell_ang": [[12.048, 0.0, 0.0], [-0.184, 12.041, 0.0], [0.0, 0.0, 22.0]], "atoms": ["O1 0.00 0.00 0.00", "C2 -1.41 0.31 -0.01", "O3 -1.60 1.63 -0.44", "C4 -1.88 0.24 1.42", "Si5 1.22 -0.06 -1.06", "C6 -2.16 -0.66 -0.92", "H -1.32 0.97 2.01", "H -1.71 -0.75 1.83", "H -2.94 0.48 1.48", "H -1.40 1.67 -1.38", "H -2.06 -1.68 -0.57", "H -3.22 -0.38 -0.93", "H -1.78 -0.61 -1.94", "O 0.66 0.15 -2.59", "O 2.34 1.08 -0.70", "C 2.14 -1.64 -0.94", "O -0.94 2.11 -3.17", "H -0.28 3.33 -0.39", "H 0.12 -2.09 0.77", "H 1.60 -2.44 -1.42", "H 3.09 -1.57 -1.47", "H 2.34 -1.92 0.10", "H -1.17 -3.24 1.14", "Si -2.39 2.56 -3.77", "Si 3.94 0.80 -0.69", "Si 0.35 1.24 -3.72", "O -3.40 3.40 -2.84", "C -0.14 -3.15 0.79", "C 0.03 4.37 -0.53", "O -3.21 1.18 -4.10", "O -0.29 -3.11 -2.16", "O 4.35 0.35 -2.25", "O -2.78 4.80 -0.74"]}, "run_times": ["the ground state of a slab in VASP, in PBEsol and then r²SCAN and then HSE06, with its answer to a field (121 atoms): 1,249 s on 16 vCPUs (AMD EPYC).", "a core hole of a slab in VASP, in PBEsol and then r²SCAN and then HSE06, 6 runs (121 atoms): 520 to 920 s each on 16 vCPUs (AMD EPYC, Intel Xeon)."]}